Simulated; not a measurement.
{"formula": "La2Sc2Mg15", "space_group": "R-3m", "property": "orbital make-up of the electronic states", "method": {"name": "r²SCAN, with Löwdin's projections of the states", "program": "our DFT code", "known_error": "In our tests on 61 crystals, our DFT code and VASP agreed within 0.05 eV on a centre and 1 point on a share nine times in ten, but another choice of orbitals often changes a share by 10 to 60% of itself, and typically moves a centre by 0.1 eV, or by 0.3 for an early metal's d and 0.7 for a metal's p."}, "notes": ["Our DFT code projects the states on free atoms' orbitals, made orthogonal by Löwdin's method, and our own script averages over energy, so counts and shares are approximate.", "A shell's centre is the mean energy of the middle 80% of its filled states, over all its element's atoms, and its marks are the means around their 10% and 90% points. Its count includes its share of the bonds, so a formally empty shell has one too.", "Energies are from the Fermi level, and states are counted down to −12 eV, or −17 for La 5d and Sc 3d. A shell may have gaps between its marks, so its centre is a mean and needn't be a level. Weight in a distant band can pull a mark far out, and the centre too.", "Densities of states are of both spins, and are converged to about 5%, except beside narrow peaks and in dips. Those at the Fermi level are averaged over about 0.1 eV, so beside a steep edge they take in its tail.", "The d shells of La and Sc are wide enough to take in part of the neighbours' states, so their weight in the filled states and at the Fermi level can be too high.", "The f shell of La is empty in the free atom, so its count is mixed in from other states, and its weight in the filled states and at the Fermi level depends much on the projection.", "The remaining notes are on the crystal's structure and ground state.", "r²SCAN can give a metal moments that are too large, or that the real one lacks, and can choose the wrong order."], "caution": "Some of these results are doubtful; see the notes after them.", "structure": {"cell": {"a": 10.453, "c": 15.184}, "sites": [["La", "6c", 0, 0, 0.332], ["Sc", "6c", 0, 0, 0.0984], ["Mg", "9d", 0.5, 0, 0.5], ["Mg", "18f", 0.293, 0, 0], ["Mg", "18h", 0.1645, 0.8355, 0.4824]], "relaxed_in": "r²SCAN", "starting_structure": "a calculated one from the Alexandria database"}, "values": {"filled_shells": {"La 5d": {"electrons_per_atom": 2.9, "centre_eV": -1.17, "lower_mark_eV": -3.2, "upper_mark_eV": -0.2}, "La 4f": {"electrons_per_atom": 0.1, "centre_eV": -0.73, "lower_mark_eV": -2.3, "upper_mark_eV": -0.1}, "Sc 3d": {"electrons_per_atom": 2.0, "centre_eV": -0.93, "lower_mark_eV": -2.9, "upper_mark_eV": -0.1}}, "states_at_the_fermi_level_per_eV_per_atom": 0.67, "mean_states_per_eV_per_atom_in_ranges_from_the_fermi_level": {"−1.5 to 0 eV": 0.6, "−0.3 to 0 eV": 0.67, "0 to 0.3 eV": 0.67, "0 to 1.5 eV": 0.82}, "shares_at_the_fermi_level_percent": {"Sc 3d": 28, "La 5d": 22, "La 4f": 2, "the rest": 47}, "states_at_the_fermi_level_per_eV_per_atom_of_its_element": {"La 5d": 1.42, "La 4f": 0.13, "Sc 3d": 1.81}}, "ground_state": {"method": "r²SCAN", "program": "our DFT code", "energy_above_hull_meV_per_atom": 40, "magnetic_order": "ferromagnetic", "kind_of_order_is_decided_in_this_method": false}, "notes_on_the_results": {"notes": ["Within 1.5 eV of the Fermi level the density of states, per eV and atom and averaged over about 0.1 eV, is highest (2.78) at the upper end of that range. Within 1.5 eV of the Fermi level it is lowest (0.46) at the lower end of that range.", "The rest of the states lies in shells that aren't named, such as most elements' outer s, or in no orbital, as between the atoms. At the Fermi level it is so large that the named shells are a poor description. Most metals' empty p shells aren't projected on, so their neighbours' counts and shares take in part of that weight.", "The remaining notes are on the crystal's structure and ground state.", "The magnetic order is undecided, since the lowest states are too close to rank with confidence."]}, "run_times": {"this_property": ["Our DFT code, r²SCAN single point with density of states (19 atoms, 5×5×5 k-mesh, 9×9×9 k-mesh for the density of states, spin-polarised): 76 s on 16 vCPUs (AMD EPYC)."]}}